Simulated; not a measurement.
{"formula": "CsB9H14", "space_group": "P-1", "property": "band gap under pressure", "method": {"name": "r²SCAN, from cells of slightly less and more volume with the shape and atoms relaxed, at 0 K", "program": "dft", "known_error": "In our tests of r²SCAN on nine mostly stiff crystals without moments, the gap's dE/d ln V was on average 1.0 eV from the measured one and its dE/dP 7 meV per GPa, though a soft crystal's error per GPa can be many times that."}, "notes": ["The remaining notes are on the crystal's structure and ground state.", "The gap in r²SCAN is typically 20 to 30% too narrow, by our tests."], "caution": "Some of these results are doubtful; see the notes after them.", "values": {"gap_slope_with_pressure_meV_per_GPa": 75.6, "gap_slope_with_log_volume_eV": -0.6, "least_direct_gap_slope_with_log_volume_eV": -0.84, "hydrostatic_bulk_modulus_GPa": 8.0}, "structure": {"cell": {"a": 5.712, "b": 8.793, "c": 9.81, "alpha": 87.49, "beta": 83.44, "gamma": 81.67}, "sites": [["Cs", "2i", 0.0881, 0.2812, 0.2849], ["B", "2i", 0.1123, 0.1408, 0.7716], ["B", "2i", 0.139, 0.3151, 0.8522], ["B", "2i", 0.177, 0.3044, 0.6692], ["B", "2i", 0.2567, 0.1296, 0.9186], ["B", "2i", 0.2837, 0.1141, 0.6152], ["B", "2i", 0.3504, 0.9953, 0.7702], ["B", "2i", 0.3822, 0.3849, 0.7528], ["B", "2i", 0.4063, 0.296, 0.9178], ["B", "2i", 0.466, 0.2753, 0.5812], ["H", "2i", 0.0308, 0.6054, 0.0945], ["H", "2i", 0.0344, 0.3855, 0.6085], ["H", "2i", 0.079, 0.9007, 0.2208], ["H", "2i", 0.18, 0.0815, 0.0273], ["H", "2i", 0.1987, 0.0683, 0.5218], ["H", "2i", 0.2951, 0.8683, 0.7857], ["H", "2i", 0.3378, 0.7326, 0.3824], ["H", "2i", 0.4171, 0.5154, 0.7405], ["H", "2i", 0.4299, 0.6882, 0.183], ["H", "2i", 0.4506, 0.3592, 0.0142], ["H", "2i", 0.4403, 0.0029, 0.2319], ["H", "2i", 0.4612, 0.3362, 0.4698], ["H", "2i", 0.482, 0.1474, 0.9281], ["H", "2i", 0.4918, 0.8812, 0.4193]], "relaxed_in": "r²SCAN", "starting_structure": "a calculated one from the Materials Project"}, "ground_state": {"method": "r²SCAN", "program": "dft", "energy_above_hull_meV_per_atom": 71, "band_gap_eV": 4.06, "magnetic_order": "none"}, "notes_on_the_results": {"notes": ["With 2% less and more volume (steps of 0.02 in ln V), and the shape and atoms relaxed, the pressure changes by +0.18 and −0.14 GPa, which is a bulk modulus of 8.0 GPa. Each 1% of volume changes a by 0.65%, b by 0.01% and c by 0.28%, and the angles too.", "The r²SCAN gap changes by +12 meV when squeezed and by −12 meV when stretched, so dE/d ln V is −0.60 eV and dE/dP is 75.6 meV per GPa.", "The least direct gap changes by +18 meV when squeezed and by −15 meV when stretched, so its dE/d ln V is −0.84 eV and its dE/dP is 104.9 meV per GPa.", "A slope of under 1 eV in the volume is within the method's error, so even its sign is unsure."]}, "run_times": {"this_property": ["r²SCAN relaxation in a fixed cell, 11 runs (48 atoms, 84 k-points): from 21 s (3 steps) to 52 s (8 steps) on 16 vCPUs (AMD EPYC), summing to 6.7 min.", "r²SCAN single point with band energies, 3 runs (48 atoms, 24 k-points, bands at 39 k-points): 9 to 14 s each on 16 vCPUs (AMD EPYC), summing to 33 s.", "Together these used 1.9 vCPU-hours."]}}